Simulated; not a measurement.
{"material": "amorphous SiO₂/largely crystalline HfO₂ with an oxide layer of 75% W and 25% Rb", "family": "dipole layers between amorphous silica and largely crystalline hafnia", "design": {"dopant": "W", "codopant": "Rb", "share": 25}, "added_cations_1e14_per_cm2": {"Rb": 1.81, "W": 5.44}, "method": "Learned potentials made this structure. NEP89 quenched the two films, and PET-MAD relaxed them, and then, with every mass set to 25 u, melted the middle of the stack at 5000 K, held it at 3200 K for 4.5 ps, cooled it to 1400 K in 9 ps and then to 100 K, and relaxed it. r²SCAN at 500 eV (PAW, Γ point, dipole correction) then relaxed it for up to 12 steps, towards 0.12 eV/Å. Atoms tagged 0 stayed where the potentials put them, and those tagged 2 moved as one body. The undoped stacks' and crystalline oxides' values were calculated beforehand in the DFT code, with the same PAW files. A threshold shift is the vacuum step of a blank, which is the same stack with a layer of HfO₂, less this stack's.", "check_against_measurements": "This method missed its check: for six elements, differences between mean shifts were 0.32 V off, where 0.25 was allowed and predicting no change gives 0.44. That supports a large change's direction, and not its size. The other quantities are unchecked. No measured shift was compared for Rb. No measured shift was compared for W.", "limits": "There is no silicon channel, gate metal or fixed charge, and the layer was put at the interface by hand. The potentials have no explicit long-range electrostatics. PET-MAD's energies favour large dipoles more than r²SCAN's do, so it probably exaggerates differences between layers. The slab's free faces can set its gap. The melt's height is fixed by an assumed volume for each oxide, which the added thickness mostly repeats.", "note": "This is one small glass. Its step scatters from glass to glass by 0.6 to 1.2 V, depending on the layer, so only the mean of many is a prediction. A state's shares are as the DFT code divides it among the atoms, and another division would give other shares.", "zero_of_the_shifts": "The blank only adds HfO₂ to HfO₂, which should shift nothing, yet its vacuum step lies 0.26 ± 0.05 V from that of the stack with no layer, for an unknown cause. So the zero of these shifts is unsure by about that much, and those from the blank were mostly more negative than the measured ones.", "threshold_shift_of_all_cells_V": {"mean": -0.943, "standard_error": 0.091, "cells": 125, "mean_from_the_stack_with_no_layer": -0.665}, "r2SCAN": {"vacuum_step_hafnia_less_silica_eV": -0.238, "slab_gap_eV": 2.496, "highest_filled_state_shares": {"O": 0.95, "Si": 0.0, "Hf": 0.05, "W": 0.0, "Rb": 0.0}, "lowest_empty_state_shares": {"O": 0.4, "Si": 0.02, "Hf": 0.0, "W": 0.58, "Rb": 0.0}, "threshold_shift_V": -1.306, "largest_force_left_eV_per_angstrom": 0.21, "dopants": {"Rb": {"effective_coordination_number": 7.37, "oxygen_bond_angstrom": 3.026, "share_of_its_oxygens_on_Si": 0.38, "share_of_its_oxygens_on_Hf": 0.46}, "W": {"effective_coordination_number": 4.5, "oxygen_bond_angstrom": 1.825, "share_of_its_oxygens_on_Si": 0.23, "share_of_its_oxygens_on_Hf": 0.46}}, "Si_O_Si_bridges": 45, "oxygens_on_one_Si": 6, "O_O_bonds": 0}, "structure_from_the_learned_potentials": {"cell_angstrom": [10.5, 10.5, 31.0], "elements": "O Si Si Si O O O Si O O O O O O O Si O O Si Si O O Si O O Si O O Si O Si O Si O Si O O O Si O O O O O Si Si O O O Si O O O O Si O O Si O O O O O Si O Si O Si Si Si O O O O O Hf O Hf O O Hf Hf Hf Hf Hf O O O Hf O O O O Hf O Hf O O O O O O O O O O O O O Hf O Hf Hf O Hf Hf O O O O Hf Hf O O O Hf O O Hf O Hf Hf Hf O O O Hf O O O O Hf O O O O O O O O O W W O O O O W O W O O O W Rb O O Rb O O W", "tags": "111010100110101011000100100011101000011111101111011010101000010100111010111121111111212121222221221212221222122122211111211122211122221122122121111111111111111111111111111", "positions_angstrom": [[2.553, 9.733, 12.129], [5.685, 9.39, 10.371], [2.878, 8.397, 11.28], [6.634, 8.382, 7.747], [7.599, 1.59, 13.332], [3.826, 2.789, 9.062], [6.584, 8.765, 11.605], [9.465, 2.589, 8.514], [0.504, 2.255, 8.051], [7.884, 6.855, 13.019], [1.49, 7.948, 10.514], [0.215, 10.23, 8.008], [4.212, 8.646, 10.349], [9.564, 5.928, 6.327], [5.318, 0.474, 10.202], [0.152, 10.073, 6.373], [0.599, 3.159, 11.571], [7.348, 4.83, 11.544], [8.408, 1.641, 6.078], [4.251, 2.934, 7.522], [5.741, 6.997, 7.749], [4.454, 0.203, 13.867], [5.97, 5.375, 7.67], [7.142, 5.053, 6.606], [4.676, 5.27, 11.196], [5.689, 0.572, 6.34], [8.088, 7.968, 7.203], [10.138, 7.206, 8.638], [10.454, 1.802, 11.035], [9.786, 5.031, 12.842], [6.034, 4.485, 10.663], [8.391, 1.663, 7.713], [4.546, 1.918, 10.345], [6.766, 9.087, 9.189], [2.854, 0.858, 6.386], [1.548, 0.157, 5.713], [4.211, 0.313, 5.67], [1.078, 0.935, 10.231], [0.007, 7.266, 10.203], [2.028, 5.098, 12.173], [5.725, 2.914, 10.841], [8.419, 9.46, 13.173], [0.648, 3.677, 15.831], [4.683, 4.481, 7.223], [8.051, 8.238, 12.148], [3.541, 5.637, 12.309], [3.986, 5.068, 13.77], [9.24, 2.242, 10.065], [3.076, 2.492, 6.46], [3.964, 3.599, 14.493], [0.125, 5.682, 10.542], [6.43, 4.784, 9.105], [9.281, 7.98, 11.068], [9.149, 4.119, 8.118], [8.165, 5.238, 12.893], [2.651, 0.53, 7.996], [3.352, 7.25, 12.356], [9.586, 7.378, 7.104], [9.504, 0.503, 5.679], [8.792, 3.213, 5.679], [6.974, 1.133, 5.489], [3.462, 1.66, 11.525], [6.045, 9.573, 6.834], [7.006, 2.734, 14.353], [5.433, 1.809, 7.376], [8.686, 4.574, 6.624], [9.892, 0.849, 12.173], [8.835, 0.523, 13.337], [0.5, 4.75, 11.8], [1.196, 0.878, 8.63], [7.684, 4.194, 14.062], [10.424, 8.464, 6.207], [8.418, 2.748, 21.903], [3.206, 2.859, 19.996], [1.492, 2.736, 21.883], [8.457, 6.613, 20.125], [10.252, 1.322, 23.696], [3.172, 4.28, 21.453], [4.968, 7.98, 21.9], [8.422, 5.254, 21.643], [4.833, 1.661, 20.016], [10.073, 3.956, 21.365], [10.414, 9.234, 21.264], [6.886, 9.31, 21.399], [6.752, 5.101, 25.084], [3.221, 5.819, 20.047], [5.003, 9.053, 25.449], [5.025, 2.662, 21.836], [5.003, 7.685, 23.978], [3.814, 8.389, 19.703], [3.248, 3.851, 23.498], [6.752, 6.569, 23.69], [10.255, 3.85, 23.501], [10.251, 5.1, 25.087], [3.25, 1.322, 23.693], [9.138, 0.927, 19.086], [4.999, 3.804, 25.449], [1.504, 9.05, 25.45], [6.776, 7.98, 19.978], [10.251, 6.57, 23.694], [3.148, 0.237, 19.479], [1.504, 3.803, 25.461], [1.501, 0.992, 25.511], [8.502, 0.996, 25.51], [0.164, 8.642, 15.538], [8.498, 6.248, 25.508], [6.759, 3.848, 23.501], [5.003, 0.994, 25.503], [5.04, 5.191, 21.666], [5.002, 2.435, 23.977], [6.759, 9.098, 23.495], [1.549, 1.527, 20.218], [1.501, 7.684, 23.976], [1.501, 6.246, 25.508], [8.502, 7.687, 23.976], [1.229, 6.389, 19.778], [7.173, 2.026, 15.816], [10.18, 7.793, 19.874], [10.247, 2.398, 20.031], [1.637, 7.986, 21.583], [10.252, 10.347, 25.081], [3.327, 9.361, 21.418], [1.668, 0.047, 21.671], [6.712, 5.396, 19.77], [3.254, 6.57, 23.694], [6.754, 10.35, 25.08], [10.254, 9.099, 23.494], [8.495, 10.382, 20.77], [6.772, 3.972, 21.367], [8.567, 8.007, 21.856], [1.501, 2.437, 23.985], [8.504, 2.439, 23.983], [3.251, 10.346, 25.08], [8.507, 3.804, 25.46], [0.334, 10.414, 19.606], [1.31, 5.196, 21.471], [3.251, 5.099, 25.085], [6.755, 1.321, 23.69], [5.187, 10.482, 21.134], [5.004, 6.247, 25.511], [8.505, 9.053, 25.451], [5.066, 6.668, 20.23], [3.251, 9.098, 23.493], [4.266, 9.007, 17.052], [5.414, 2.958, 14.25], [8.54, 2.677, 18.146], [7.273, 0.5, 18.219], [10.025, 5.261, 19.705], [5.04, 1.81, 17.952], [1.683, 0.316, 14.403], [1.912, 10.278, 16.972], [3.002, 0.759, 13.187], [6.836, 2.224, 17.666], [6.452, 4.097, 17.233], [3.487, 3.844, 16.047], [5.072, 6.577, 18.1], [2.906, 2.56, 13.863], [1.856, 3.675, 17.041], [1.618, 5.148, 18.002], [2.988, 9.254, 18.177], [6.541, 2.684, 19.723], [6.424, 6.489, 15.762], [1.893, 7.84, 18.155], [6.573, 5.91, 17.385], [2.78, 7.035, 15.509], [9.793, 0.165, 17.247], [9.6, 0.658, 14.737], [6.938, 9.278, 15.925], [8.111, 6.648, 17.965], [1.572, 2.231, 18.026], [0.382, 10.304, 15.866]]}, "structure_after_r2SCAN": {"cell_angstrom": [10.5, 10.5, 31.0], "elements": "O Si Si Si O O O Si O O O O O O O Si O O Si Si O O Si O O Si O O Si O Si O Si O Si O O O Si O O O O O Si Si O O O Si O O O O Si O O Si O O O O O Si O Si O Si Si Si O O O O O Hf O Hf O O Hf Hf Hf Hf Hf O O O Hf O O O O Hf O Hf O O O O O O O O O O O O O Hf O Hf Hf O Hf Hf O O O O Hf Hf O O O Hf O O Hf O Hf Hf Hf O O O Hf O O O O Hf O O O O O O O O O W W O O O O W O W O O O W Rb O O Rb O O W", "tags": "111010100110101011000100100011101000011111101111011010101000010100111010111121111111212121222221221212221222122122211111211122211122221122122121111111111111111111111111111", "positions_angstrom": [[2.686, 9.898, 12.217], [5.802, 9.548, 10.405], [2.959, 8.606, 11.286], [6.634, 8.382, 7.747], [7.961, 1.84, 13.573], [3.826, 2.789, 9.062], [6.775, 9.036, 11.628], [9.465, 2.589, 8.514], [0.504, 2.255, 8.051], [8.148, 7.095, 12.901], [1.612, 8.298, 10.382], [0.215, 10.23, 8.008], [4.33, 8.827, 10.415], [9.564, 5.928, 6.327], [5.448, 0.63, 10.195], [0.152, 10.073, 6.373], [0.8, 3.397, 11.17], [7.38, 5.041, 11.527], [8.408, 1.641, 6.078], [4.251, 2.934, 7.522], [5.741, 6.997, 7.749], [4.718, 0.366, 13.777], [5.97, 5.375, 7.67], [7.142, 5.053, 6.606], [4.71, 5.463, 11.101], [5.689, 0.572, 6.34], [8.088, 7.968, 7.203], [10.138, 7.206, 8.638], [10.602, 1.969, 11.004], [9.9, 5.074, 12.666], [6.065, 4.626, 10.682], [8.391, 1.663, 7.713], [4.611, 2.034, 10.356], [6.766, 9.087, 9.189], [2.854, 0.858, 6.386], [1.548, 0.157, 5.713], [4.211, 0.313, 5.67], [1.112, 0.946, 10.228], [0.164, 7.519, 10.143], [2.186, 5.109, 12.335], [5.727, 3.068, 10.92], [8.725, 9.75, 13.073], [1.051, 4.433, 16.027], [4.683, 4.481, 7.223], [8.27, 8.522, 12.104], [3.65, 5.787, 12.304], [4.347, 5.268, 13.687], [9.29, 2.226, 10.078], [3.076, 2.492, 6.46], [4.323, 3.835, 14.494], [0.482, 6.004, 10.585], [6.43, 4.784, 9.105], [9.447, 8.259, 10.971], [9.149, 4.119, 8.118], [8.323, 5.47, 12.793], [2.651, 0.53, 7.996], [3.345, 7.378, 12.299], [9.586, 7.378, 7.104], [9.504, 0.503, 5.679], [8.792, 3.213, 5.679], [6.974, 1.133, 5.489], [3.501, 1.784, 11.502], [6.045, 9.573, 6.834], [7.372, 3.068, 14.484], [5.433, 1.809, 7.376], [8.686, 4.574, 6.624], [10.245, 1.297, 12.396], [9.182, 0.753, 13.483], [0.705, 4.906, 11.722], [1.196, 0.878, 8.63], [7.862, 4.558, 14.054], [10.424, 8.464, 6.207], [9.242, 3.722, 21.992], [4.019, 3.757, 20.062], [2.352, 3.705, 21.976], [9.319, 7.568, 20.225], [11.113, 2.304, 23.79], [4.032, 5.203, 21.524], [5.83, 8.939, 21.973], [9.268, 6.221, 21.729], [5.668, 2.594, 20.114], [10.916, 4.894, 21.462], [11.276, 10.135, 21.389], [7.719, 10.258, 21.493], [7.613, 6.083, 25.178], [4.082, 6.7, 20.068], [5.864, 10.035, 25.543], [5.845, 3.643, 21.912], [5.864, 8.667, 24.072], [4.618, 9.314, 19.783], [4.108, 4.833, 23.592], [7.613, 7.551, 23.784], [11.116, 4.832, 23.595], [11.112, 6.082, 25.181], [4.111, 2.304, 23.787], [9.974, 1.791, 19.241], [5.86, 4.786, 25.543], [2.365, 10.032, 25.544], [7.63, 8.938, 20.054], [11.112, 7.552, 23.788], [3.938, 1.142, 19.536], [2.365, 4.785, 25.555], [2.362, 1.974, 25.605], [9.363, 1.978, 25.604], [0.787, 8.979, 16.109], [9.359, 7.23, 25.602], [7.62, 4.83, 23.595], [5.864, 1.976, 25.597], [5.888, 6.172, 21.743], [5.863, 3.417, 24.071], [7.62, 10.08, 23.589], [2.372, 2.445, 20.347], [2.362, 8.666, 24.07], [2.362, 7.228, 25.602], [9.363, 8.669, 24.07], [2.068, 7.223, 19.777], [7.781, 2.674, 16.001], [11.078, 8.669, 20.002], [11.047, 3.275, 20.199], [2.509, 8.943, 21.742], [11.113, 11.329, 25.175], [4.157, 10.289, 21.519], [2.516, 1.0, 21.794], [7.562, 6.357, 19.825], [4.114, 7.552, 23.788], [7.615, 11.332, 25.174], [11.115, 10.081, 23.588], [9.37, 11.318, 20.948], [7.61, 4.947, 21.46], [9.413, 8.952, 21.94], [2.362, 3.419, 24.079], [9.365, 3.421, 24.077], [4.112, 11.328, 25.174], [9.368, 4.786, 25.554], [1.184, 11.288, 19.717], [2.165, 6.136, 21.513], [4.112, 6.081, 25.179], [7.616, 2.303, 23.784], [6.019, 11.434, 21.225], [5.864, 7.229, 25.605], [9.366, 10.035, 25.545], [5.891, 7.627, 20.299], [4.112, 10.08, 23.587], [4.988, 10.012, 17.125], [5.763, 3.131, 14.418], [9.41, 3.433, 18.129], [7.986, 1.424, 18.611], [10.837, 6.137, 19.763], [5.824, 2.716, 18.055], [1.986, 0.579, 14.497], [2.471, 10.993, 17.072], [3.235, 0.95, 13.21], [7.632, 3.102, 17.838], [7.324, 4.959, 17.365], [3.905, 4.261, 16.019], [5.969, 7.528, 18.15], [3.288, 2.762, 13.887], [2.366, 4.396, 17.113], [2.411, 5.917, 18.039], [3.713, 10.162, 18.266], [7.348, 3.682, 19.81], [7.316, 7.29, 15.876], [2.782, 8.63, 18.236], [7.482, 6.779, 17.528], [4.252, 7.555, 15.779], [10.351, 0.73, 17.464], [9.918, 0.647, 14.901], [7.71, 10.088, 16.552], [8.993, 7.598, 18.054], [2.16, 2.991, 18.164], [0.877, 10.675, 16.098]]}, "run_times": ["melt and quench of 2 cells with the learned potential PET-MAD, 64 runs (171 atoms): 2,789 to 5,677 s each on 4 vCPUs (AMD EPYC, Intel Xeon).", "r²SCAN relaxation, 128 runs (171 atoms): 146 to 1,477 s each on 16 vCPUs (AMD EPYC, Intel Xeon).", "HSE06 single point, 4 runs (171 atoms): 483 to 1,180 s each on 16 vCPUs (AMD EPYC, Intel Xeon)."]}